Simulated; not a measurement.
{"formula": "MgZnTeSe", "space_group": "R3m", "property": "point defect", "of": {"defect": "Se vacancy"}, "method": {"name": "DD-RSH-CAM supercell at one k-point, with the atoms held where r²SCAN+rVV10 left them after a search in PBEsol, and corrected for its size", "program": "VASP 6.6.1, with our DFT code for the band gap and the permittivities, and pydefect 0.10.1 for the correction", "known_error": "Seven anion vacancies' levels were 0.2 eV from measured ones on average."}, "notes": ["Charges from +2 to −2 were calculated, in a supercell of 48 atoms whose images lie 11.3 Å apart. There, at one mean-value k-point, away from Γ, VASP relaxed 14 defect structures with PBEsol, and then, with r²SCAN+rVV10, the best at each charge that the defect held. A relaxation stops, often at its first step in the second functional, once it is predicted to gain under 4 meV more in the first or 8 meV in the second, and that gain is counted. One that runs out of steps may have up to 50 meV left. The size correction (after Kumagai and Oba) uses a static permittivity of 8.4.", "Only the nearest neighbours are listed, so longer bonds may be left out.", "The remaining notes are on the crystal's structure and ground state.", "The gap in r²SCAN+rVV10 is typically 20 to 30% too narrow, by our tests.", "With spin–orbit coupling a gap in r²SCAN+rVV10 is usually too narrow, so it needn't be nearer the real one than the gap without."], "caution": "Some of these results are doubtful; see the notes after them.", "structure": {"cell": {"a": 4.263, "c": 20.817}, "sites": [["Mg", "3a", 0, 0, 0], ["Zn", "3a", 0, 0, 0.4881], ["Te", "3a", 0, 0, 0.8654], ["Se", "3a", 0, 0, 0.37]], "relaxed_in": "r²SCAN+rVV10", "starting_structure": "a calculated one, made by putting other elements into a structure from the Materials Project or the Crystallography Open Database and relaxing it with the learned potential PET-OMat"}, "values": {"host_band_gap_eV": 3.12, "stable_charges": [2, 0, -1, -2], "transition_levels": [{"charges": "+2/0", "above_valence_band_eV": 1.17, "below_conduction_band_eV": 1.95}, {"charges": "0/-1", "above_valence_band_eV": 2.62, "below_conduction_band_eV": 0.49}, {"charges": "-1/-2", "above_valence_band_eV": 2.97, "below_conduction_band_eV": 0.15}]}, "ground_state": {"method": "r²SCAN+rVV10", "program": "our DFT code", "energy_above_hull_meV_per_atom": 38, "magnetic_order": "none"}, "notes_on_the_results": {"notes": ["VASP then ran DD-RSH-CAM on five of the defect's structures and on the perfect cell, with the atoms held. Those are the states that were stable in r²SCAN or might become so, and the hybrid hasn't tested any other charge. The valence-band top is the perfect cell's highest level, moved by r²SCAN's step from its k-point to the true top, and the gap of 3.1 eV is DD-RSH-CAM's by our DFT code. These values leave out spin–orbit coupling, which narrows the ground state's gap by 0.25 eV. DD-RSH-CAM's share of exact exchange falls from 100% at short range to 17% at long range, which is the inverse of the crystal's electronic permittivity, and is half way between at 0.4 Å.", "As the Fermi level rises through the gap, the defect's charge goes from +2 to 0, then −1, then −2. (+2/0) lies 1.17 eV above the valence-band top and 1.95 eV below the conduction-band bottom. It takes more than one electron at once (negative U), and there the charge +1 lies 0.31 eV higher. (0/−1) lies 2.62 eV above the valence-band top and 0.49 eV below the conduction-band bottom. (−1/−2) lies 2.97 eV above the valence-band top and 0.15 eV below the conduction-band bottom.", "Counting from the valence-band top, the study from r²SCAN+rVV10's energies, in HSE06's gap of 2.5 eV, has (+2/0) at 0.71 eV; (0/−1) at 2.21 eV. That puts (+2/0) 1.82 eV and (0/−1) 0.32 eV below HSE06's conduction-band bottom.", "At a charge of +2, its nearest Zn (at first 2.46 Å away) moves about 0.7 Å outwards, and its 3 nearest Mg (at first 2.58 Å away) move about 0.65 Å outwards. At a charge of 0, its nearest Zn (at first 2.46 Å away) moves about 0.75 Å inwards, and its 3 nearest Mg (at first 2.58 Å away) move about 0.25 Å inwards. At a charge of −1, with one unpaired electron and 61% of the atoms' spin on three Mg, one Zn and one Te, one Zn atom nearby moves 1.0 Å towards the site, and then has 3 Te at 2.82 to 3.03 Å and 3 Mg at 2.84 to 3.16 Å. At a charge of −2, one Zn atom nearby moves 1.3 Å towards the site, and then has 2 Mg at 2.60 to 3.11 Å and 2 Te at 2.89 Å.", "That near the conduction-band bottom, and at so high a charge, (−1/−2) may not lie in the gap at all, given the error of the correction for the cell's size."]}, "run_times": {"this_property": ["Our DFT code, r²SCAN DFPT permittivity and Born charges with their ground state (4 atoms, 196 k-points, further k-points of its own for the field's response): 57 s on 4 vCPUs (Intel Xeon Platinum 8488C).", "Our DFT code, RPA@r²SCAN dielectric matrix at one q-point with its ground state (4 atoms, 4 k-points, 980 empty bands, 150 eV screening cutoff): 8 s on 16 vCPUs (AMD EPYC).", "Our DFT code, DD-RSH-CAM single point (4 atoms, 108 k-points): 17 s on 16 vCPUs (Intel Xeon 6975P-C).", "Our DFT code, r²SCAN single point, 2 runs (4 atoms): 8 s (108 k-points) and 24 s (392 k-points) on 4 vCPUs.", "Our DFT code, r²SCAN single point with band energies, 2 runs (4 atoms, 108 k-points): 4 s (bands at 3 k-points) and 12 s (bands at 68 k-points) on 4 vCPUs (Intel Xeon).", "Our DFT code, HSE06 single point (4 atoms, 108 k-points): 14 s on 16 vCPUs (AMD EPYC).", "Our DFT code, r²SCAN single point with band energies (4 atoms, 196 k-points, bands at 4 k-points): 7 s on 4 vCPUs (AMD EPYC).", "Our DFT code, r²SCAN DFPT Γ-point phonons, permittivity and Born charges with their ground state (4 atoms, 196 k-points, further k-points of its own for the field's response): 57 s on 4 vCPUs (AMD EPYC).", "pydefect, finite-size charge corrections, 18 runs: 2 to 3 s each on 4 vCPUs (AMD EPYC), summing to 40 s.", "Its runs, timed or not, include those on the perfect crystal, and the semilocal search for the defect's structures."]}}